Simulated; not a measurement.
{"material": "amorphous Al₆₉B₃₁ oxynitride with 28% N", "family": "silicate glasses and oxynitrides", "design": {"base": "Al", "second": "B", "second_percent": 31, "third": null, "third_percent": 0, "fourth": null, "fourth_percent": 0, "nitrogen": 28}, "nominal_atomic_percent": {"Al": 29.8, "B": 13.39, "N": 15.91, "O": 40.91}, "method": "One cell of this glass, which learned potentials quenched from the melt and DFT then relaxed. One cell's values scatter about the glass's. Springs kept the hot anions from pairing. So fast a quench leaves more disorder than a real glass has, and the composition may really crystallise or unmix. VASP then calculated the cells in r²SCAN+rVV10 at one k-point, without spin. A cell counts as relaxed if no force is over 0.15 eV/Å. A learned potential proposes how the ions follow a strain or a field, and directions in which it slides are pinned. That can leave one cell's modulus a fifth too high. The moduli are Voigt's averages, an upper bound. Neighbours are counted within 1.32 times the cation's usual distance to its three nearest anions, and their means are over the cations. The mean bond length averages each kind of bond's median. The formation energy is from the elements' crystals and molecules, whose runs had their own cutoff and k-meshes, with no correction. The electrons' responses are plain r²SCAN's. The spectrum is of independent electrons on a finer mesh, with the empty bands raised by HSE06's shift. Tauc's line is fitted where α is 30,000 to 200,000 per cm, and no gap is given where it ends well below the cells' lowest transitions. The index is at 633 nm, from ε∞ in a finite field, with that spectrum's dispersion.", "check_against_measurements": {"summary": "Against measurements on dense films and bulk glasses of oxides and oxynitrides, this method's mean error, and its root-mean-square error in a change, were: density 1% low and 5% (45 cases); Young's modulus 18% low and 21% (29 cases); index 1% high and 3% (34 cases); dielectric constant κ 3% low and 37% (76 cases); Tauc gap 13% low and 23% (31 cases, and 1 with no value). Over amorphous materials of all sorts, they were 1% high and 2% for 50 bond lengths, and 1% high and 13% for 53 coordination numbers. No formation energy or thermal conductivity was compared.", "properties": {"density": {"bar": "met", "least_change_taken_as_resolved": "12%"}, "Young's modulus": {"bar": "missed, with an error in a change of 21% (23% among films), against a bar of 11% and 64% for predicting no change", "least_change_taken_as_resolved": "26%"}, "refractive index": {"bar": "missed, with an error in a change of 4.1% among films, against a bar of 3.5% and 19% for predicting no change", "least_change_taken_as_resolved": "7%"}, "dielectric constant κ": {"bar": "missed, with an error in a change of 37% (45% among films), against a bar of 15% and 90% for predicting no change", "least_change_taken_as_resolved": "45%"}, "Tauc gap": {"bar": "missed, with an error in a change of 23%, against a bar of 9% and 39% for predicting no change", "least_change_taken_as_resolved": "26%"}, "mean bond length": {"bar": "missed, with an error in a change of 2.7% among films, against a bar of 2% and 22% for predicting no change", "least_change_taken_as_resolved": "4%"}, "mean coordination number": {"bar": "missed, with an error in a change of 13% (15% among films), against a bar of 10% and 69% for predicting no change", "least_change_taken_as_resolved": "17%"}}}, "atoms_in_the_cell": {"Al": 31, "B": 13, "N": 16, "O": 42}, "density_g_per_cm3": 2.944, "youngs_modulus_gpa": 152.6, "mean_coordination": 4.045, "mean_bond_length_angstrom": 1.748, "formation_energy_ev_per_atom": -2.458, "static_dielectric_constant": 9.205, "refractive_index": 1.771, "tauc_gap_ev": 5.373, "bulk_modulus_gpa": 102.016, "shear_modulus_gpa": 61.006, "electronic_dielectric_constant": 3.073, "hse06_gap_between_levels_at_gamma_ev": 4.663, "failures": [], "structure_from_the_learned_potential": {"cubic_cell_side_angstrom": 10.254, "positions_angstrom": {"Al": [[4.341, 0.448, 7.092], [2.418, 0.059, 1.932], [4.015, 8.856, 4.144], [3.705, 1.459, 4.667], [6.864, 2.154, 5.501], [9.515, 3.599, 6.478], [6.471, 2.031, 2.605], [3.138, 8.246, 7.084], [9.461, 8.299, 1.314], [6.801, 7.783, 4.625], [3.06, 5.997, 4.717], [3.7, 9.607, 10.063], [3.321, 2.378, 9.548], [6.028, 7.411, 0.126], [4.598, 3.762, 6.338], [4.043, 5.863, 8.494], [8.61, 3.726, 3.345], [1.078, 6.416, 7.138], [4.559, 5.096, 0.978], [7.469, 6.256, 2.177], [6.471, 9.286, 2.008], [1.849, 7.489, 2.411], [9.99, 8.605, 4.615], [10.081, 5.932, 4.035], [0.177, 9.131, 8.447], [0.76, 0.737, 10.187], [7.631, 10.067, 7.097], [6.193, 1.052, 8.997], [8.546, 7.298, 7.036], [1.073, 0.856, 6.498], [1.57, 3.624, 5.138]], "B": [[7.914, 2.674, 8.133], [5.593, 3.788, 9.0], [6.023, 7.373, 7.537], [3.764, 3.249, 3.007], [0.055, 1.423, 2.567], [5.793, 5.506, 4.406], [2.042, 4.186, 7.661], [7.694, 10.22, 4.201], [9.66, 5.358, 1.089], [6.958, 2.623, 0.343], [9.821, 3.278, 9.616], [9.699, 5.897, 9.471], [3.02, 7.173, 0.649]], "N": [[7.703, 0.562, 5.466], [4.171, 6.649, 10.183], [5.101, 4.497, 7.915], [6.868, 7.554, 6.403], [6.879, 3.148, 9.212], [0.622, 0.357, 2.059], [4.67, 5.085, 4.968], [9.114, 5.261, 2.381], [7.184, 0.41, 2.942], [7.612, 7.955, 1.413], [6.867, 6.088, 3.888], [5.078, 2.016, 5.824], [2.752, 8.572, 1.109], [2.706, 0.943, 0.321], [0.161, 7.705, 3.027], [9.804, 4.624, 10.117]], "O": [[2.44, 6.905, 6.062], [10.146, 9.308, 10.2], [0.746, 0.523, 8.258], [2.074, 3.157, 8.598], [10.116, 2.223, 0.102], [7.863, 1.22, 8.261], [2.815, 3.898, 6.409], [5.619, 8.557, 3.516], [3.131, 7.411, 3.64], [0.539, 9.769, 5.537], [9.792, 2.463, 3.057], [4.622, 7.213, 7.491], [6.666, 7.227, 8.752], [6.2, 5.765, 1.077], [7.134, 3.022, 3.983], [9.779, 6.687, 0.405], [4.719, 2.266, 2.927], [8.226, 8.829, 4.243], [2.164, 6.253, 1.209], [9.311, 4.463, 4.853], [3.328, 0.084, 3.471], [0.71, 4.629, 6.874], [8.893, 8.919, 7.622], [2.745, 2.839, 3.934], [1.505, 5.202, 4.233], [5.986, 10.013, 7.76], [7.739, 3.146, 6.736], [7.329, 3.197, 1.508], [5.38, 9.159, 0.51], [9.819, 7.031, 5.671], [3.762, 4.412, 2.363], [9.303, 3.166, 8.306], [1.384, 8.007, 7.901], [4.543, 1.568, 8.579], [3.496, 9.483, 8.327], [4.622, 3.654, 10.152], [4.08, 9.186, 5.842], [0.435, 2.39, 5.815], [2.333, 5.504, 8.231], [2.782, 1.048, 6.181], [9.552, 6.334, 8.202], [6.39, 1.363, 0.493]]}}, "structure_relaxed_by_dft": {"cubic_cell_side_angstrom": 10.185, "positions_angstrom": {"Al": [[4.336, 0.448, 7.086], [2.292, 0.036, 1.939], [4.051, 8.748, 4.072], [3.658, 1.35, 4.668], [6.79, 2.152, 5.485], [9.394, 3.564, 6.435], [6.436, 2.018, 2.551], [3.044, 8.215, 6.953], [9.523, 8.311, 1.352], [6.856, 7.71, 4.516], [3.09, 5.863, 4.675], [3.602, 9.669, 9.932], [3.285, 2.41, 9.525], [6.052, 7.381, 0.048], [4.534, 3.695, 6.3], [3.961, 5.836, 8.379], [8.507, 3.69, 3.258], [0.958, 6.412, 6.934], [4.301, 5.197, 1.013], [7.422, 6.174, 2.085], [6.545, 9.255, 1.968], [1.955, 7.331, 2.389], [10.0, 8.467, 4.608], [10.041, 5.857, 4.006], [0.15, 9.067, 8.335], [0.697, 0.752, 10.06], [7.564, 10.102, 7.098], [6.084, 0.664, 9.237], [8.156, 7.249, 7.414], [1.047, 0.853, 6.459], [1.503, 3.556, 5.058]], "B": [[7.755, 2.729, 8.174], [5.538, 3.856, 8.991], [5.892, 7.331, 7.342], [3.741, 3.14, 3.016], [10.103, 1.299, 2.558], [5.824, 5.407, 4.362], [1.963, 4.188, 7.596], [7.729, 10.179, 4.18], [9.711, 5.328, 1.095], [6.942, 2.814, 0.394], [9.763, 3.248, 9.559], [9.784, 5.88, 9.442], [3.144, 7.235, 0.552]], "N": [[7.692, 0.588, 5.448], [4.236, 6.791, 9.947], [5.018, 4.455, 7.857], [6.772, 7.464, 6.267], [6.876, 3.398, 9.251], [0.472, 0.19, 2.106], [4.707, 4.986, 4.939], [9.097, 5.242, 2.348], [7.258, 0.44, 2.903], [7.617, 7.894, 1.299], [6.873, 6.014, 3.809], [5.019, 1.937, 5.847], [2.766, 8.537, 1.077], [2.576, 0.984, 0.357], [0.271, 7.606, 2.99], [9.886, 4.594, 10.058]], "O": [[2.416, 6.846, 5.942], [10.104, 9.246, 10.084], [0.67, 0.55, 8.186], [2.038, 3.136, 8.53], [9.943, 2.183, 0.149], [7.609, 1.268, 8.344], [2.752, 3.899, 6.325], [5.658, 8.519, 3.411], [3.263, 7.258, 3.568], [0.562, 9.659, 5.545], [9.697, 2.409, 3.006], [4.53, 7.168, 7.356], [6.678, 7.132, 8.573], [6.02, 5.816, 1.096], [7.043, 3.001, 3.978], [9.939, 6.67, 0.447], [4.688, 2.145, 2.936], [8.26, 8.777, 4.191], [2.51, 6.131, 1.191], [9.26, 4.371, 4.784], [3.253, 0.009, 3.439], [0.647, 4.596, 6.831], [8.734, 8.887, 7.648], [2.699, 2.719, 3.922], [1.529, 5.112, 4.135], [5.939, 9.813, 7.733], [7.612, 3.152, 6.74], [7.337, 3.335, 1.597], [5.481, 9.347, 0.303], [9.86, 6.912, 5.581], [3.761, 4.319, 2.423], [9.212, 3.123, 8.272], [1.34, 7.961, 7.768], [4.539, 1.429, 8.724], [3.402, 9.42, 8.225], [4.499, 3.735, 10.11], [4.071, 9.151, 5.754], [0.385, 2.346, 5.779], [2.249, 5.507, 8.167], [2.75, 1.032, 6.202], [9.462, 6.333, 8.21], [6.373, 1.556, 0.602]]}}, "run_times": ["melt and quench on the learned potential PET-MAD-S 1.6 (with VASP's single points, to correct its pressure), 6 runs (97 to 102 atoms): 2,567 to 3,614 s each on 4 vCPUs (Intel Xeon).", "r²SCAN+rVV10 relaxation in VASP, 6 runs (97 to 102 atoms): 227 to 551 s each on 16 vCPUs (AMD EPYC, Intel Xeon).", "r²SCAN response to a field in VASP, 4 runs (97 to 102 atoms): 422 to 831 s each on 16 vCPUs (AMD EPYC, Intel Xeon).", "r²SCAN+rVV10 force constants in VASP, 4 runs (97 to 102 atoms): 415 to 851 s each on 16 vCPUs (AMD EPYC, Intel Xeon).", "r²SCAN+rVV10 elastic constants in VASP, 6 runs (97 to 102 atoms): 381 to 776 s each on 16 vCPUs (AMD EPYC, Intel Xeon).", "HSE06 levels in VASP, 4 runs (97 to 102 atoms): 57 to 128 s each on 16 vCPUs (AMD EPYC, Intel Xeon).", "r²SCAN optical spectrum in VASP, 4 runs (97 to 102 atoms): 255 to 435 s each on 16 vCPUs (AMD EPYC)."]}